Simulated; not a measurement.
{"fragment": "CH3CH2CH3", "formula": "C3H8", "face": "γ-TiAl(110)", "about": "Part of a network of reactions for the thermal atomic layer deposition of TiAl on itself. The slab was cut from the crystal at rev-vdW-DF2's lattice (a = 2.808, c = 4.064 Å), and is 8.4 Å thick, with its lowest 57% of atoms held and Al outermost. Its indices are those of the usual four-atom cell, whose a is √2 times that one. In rev-vdW-DF2 it had the lowest surface energy, by only 1 to 3%, of 8 endings of 5 low-index faces that aren't polar, each in its smallest cell, at chemical potentials midway between those of the film's equilibria with its two neighbouring solids. In rev-vdW-DF2's tests of this slab with Cl, CO and an adatom, a finer k-mesh than the energies' moved an energy of adsorption by up to 0.02 eV (1.3%), a wider cell (where the site was the same) by 0.02 eV (1.4%), and more held layers by 0.09 eV (6.0%), where the percentages are of those energies' mean size. The film is taken to be this form of the crystal, though it may grow in another, or be amorphous. The clean slab has no moment in rev-vdW-DF2, but r²SCAN+rVV10 has a magnetic state that is 5 meV an atom lower, which isn't used.", "method": "Plane-wave PAW DFT. rev-vdW-DF2 made the structures and vibrations, from starts that learned potentials proposed, and r²SCAN+rVV10, optB88-vdW and RPBE are single points on those structures. optB88-vdW is close kin to rev-vdW-DF2, so their agreement shows little, and RPBE has no dispersion, so it binds large fragments too weakly. A star marks what is adsorbed. Each fragment is alone in its cell on a clean face, where a film that grows is crowded and rough. Energies are electronic, with no zero-point energy unless they say so. The slab is Al48Ti36, with its lowest 48 atoms held, in a cell of 1.37 nm² by 27.5 Å, with a dipole correction. Its k-mesh is 2×2 shifted for structures and 3×3 for energies, which are extrapolated from a Gaussian smearing of 0.2 eV. Each energy had a search for lower electronic states. rev-vdW-DF2's also tested for a magnet, and the other methods have spin only where it found one. Free molecules and solids were relaxed in rev-vdW-DF2 too, in cells and meshes of their own, and each method has one cutoff for them and the slab. Atoms count as bonded within 1.22 times the sum of their covalent radii plus 0.1 Å, and hollows of different stacking aren't told apart. Wavenumbers are with the slab held still, so by the reduced mass the stretch of a bond to one of its atoms is too low, by up to about half where that atom is much the lighter.", "search": "The learned potential PET-MAD relaxed 112 starts, which were made by docking it at random sites. It then tried 64 changes to the lowest. Another learned potential relaxed 144 more starts. DFT relaxed 5 of the proposed structures.", "known_errors": ["Against 9 binding energies of H, O and small molecules on Ru, Rh and Ir, derived from measurements, the mean absolute error was 0.33 eV (29% of the mean size) in rev-vdW-DF2, 0.49 (43%) in r²SCAN+rVV10, 0.33 (29%) in optB88-vdW and 0.29 (25%) in RPBE. In rev-vdW-DF2, all of them were too strong. RPBE's error is mostly that of NH₃ and two alkanes, which it binds too weakly or not at all. In rev-vdW-DF2, 7 differences between them of over 0.2 eV (0.61 on average) were 25% off, and 100% had the right sign. So rev-vdW-DF2 missed our pass mark (0.2 eV and 25%, with differences under 50% off and 85% right in sign). Trends between faces are barely tested. No measured case had a halogen, a precursor or a large ligand, or was on Mo or a compound.", "A random 75 early fragments were searched again, about three times as hard and from another seed. In rev-vdW-DF2 that found a state over 0.1 eV lower (3% of a mean formation energy) in 6 of them, by at most 0.8 eV. The larger ones among them had had about 50 to 65 starts on PET-MAD, where later ones have 112."], "adsorption_energy_eV": {"reaction": "CH3CH2CH3(g) → CH3CH2CH3*", "rev-vdW-DF2": -0.26, "r²SCAN+rVV10": -0.26, "optB88-vdW": -0.32, "RPBE": 0.1, "range": "0.42 eV, 179% of their mean size (0.06 eV without RPBE)", "signs": "differ, but only by RPBE's"}, "formation_energy_eV": {"reaction": "3 CH4(g) → CH3CH2CH3* + 2 H2(g)", "rev-vdW-DF2": 1.07, "r²SCAN+rVV10": 1.25, "optB88-vdW": 1.01, "RPBE": 1.71, "range": "0.70 eV, 56% of their mean size (0.24 eV without RPBE)", "signs": "agree"}, "desorption": {"about": "Whole, by detailed balance with an ideal gas, assuming that every collision sticks with no barrier, on 15 sites a nm². It may react sooner. The adsorbate's atoms vibrate harmonically on a rigid slab, with imaginary modes and those under 50 cm⁻¹ raised to that, which understates the entropy of what is loosely bound.", "°C": [200, 300, 400], "rev-vdW-DF2_zero_point_change_on_adsorbing_eV": 0.01, "free_energy_of_adsorption_at_10_Pa_eV": {"rev-vdW-DF2": [0.81, 1.02, 1.22], "r²SCAN+rVV10": [0.81, 1.02, 1.23], "optB88-vdW": [0.74, 0.95, 1.16]}, "log10_rate_constant_per_s": {"rev-vdW-DF2": [12.7, 13.0, 13.2], "r²SCAN+rVV10": [12.7, 13.0, 13.2], "optB88-vdW": [12.0, 12.4, 12.7], "range": [0.7, 0.6, 0.5]}, "unbound_at_this_structure_or_too_weakly_bound_for_a_rate_in": ["RPBE"]}, "in_rev-vdW-DF2": {"bonded": "no bond to the slab", "bonds_to_the_slab_Å": "none, and the nearest contact is 2.98 Å", "own_bonds_Å": {"C1–C5": 1.53, "C5–C8": 1.53}, "bader_charge_e": -0.06, "bader_charges_e": {"C1": 0.02, "C5": 0.06, "C8": 0.02}, "work_function_eV": {"clean": 4.29, "with_it": 4.22}, "largest_move_of_a_slab_atom_Å": 0.01, "wavenumbers_cm-1": "34 37 54 60 70 90 229 277 363 725 860 880 901 1041 1139 1168 1274 1321 1349 1368 1429 1433 1441 1450 1457 2905 2909 2919 2940 2971 2984 2991 2998", "poses_and_their_eV_above_it_on_the_structures_mesh": [["no bond to the slab", 0.0], ["no bond to the slab", 0.04]], "structure_Å": "C1 0.00 0.00 3.61; H2 0.09 0.46 4.60; H3 -1.06 -0.24 3.45; H4 0.29 0.76 2.86; C5 0.88 -1.24 3.49; H6 0.56 -2.00 4.22; H7 0.74 -1.70 2.49; C8 2.36 -0.93 3.70; H9 2.99 -1.82 3.59; H10 2.71 -0.18 2.98; H11 2.54 -0.51 4.71"}, "run_times": ["a search for a fragment's poses with the learned potential PET-MAD (95 atoms): 485 s on 16 vCPUs (AMD EPYC).", "relaxations with a learned potential, and not DFT (95 atoms): 21 s on one shared H100.", "rev-vdW-DF2 relaxation of a slab, 6 runs (84 to 95 atoms): 24 to 684 s each on 16 vCPUs (AMD EPYC, Intel Xeon).", "rev-vdW-DF2 single point on a slab, with a search for lower electronic states, 3 runs (84 to 95 atoms): 22 to 1,413 s each on 16 vCPUs (AMD EPYC, Intel Xeon).", "r²SCAN+rVV10 single point on a slab, with a search for lower electronic states, 2 runs (84 to 95 atoms): 122 to 500 s each on 16 vCPUs (AMD EPYC, Intel Xeon).", "optB88-vdW single point on a slab, with a search for lower electronic states, 2 runs (84 to 95 atoms): 37 to 87 s each on 16 vCPUs (AMD EPYC, Intel Xeon).", "RPBE single point on a slab, with a search for lower electronic states, 2 runs (84 to 95 atoms): 27 to 72 s each on 16 vCPUs (AMD EPYC).", "rev-vdW-DF2 force constants of an adsorbate by finite differences in the DFT code, 2 runs (95 atoms): 483 to 1,198 s each on 16 vCPUs (AMD EPYC, Intel Xeon)."]}